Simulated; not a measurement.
{"formula": "BaTaV2O8", "space_group": "P1", "property": "lattice thermal conductivity", "of": {"temperature_K": 300}, "method": {"name": "harmonic phonons by finite displacements in r²SCAN+U", "program": "Our DFT code for the forces and phonopy 4.13 for the interpolation, with our own scripts for the force constants and sums", "known_error": "In our tests of r²SCAN, 11 of 136 crystals with a measured structure had an imaginary mode, and in 7 crystals whose lowest mode was at 20i to 73i cm⁻¹, VASP's lay within 9 cm⁻¹ of it."}, "notes": ["Wavevectors q are in the reciprocal axes of the conventional cell.", "The values leave out spin–orbit coupling.", "The remaining notes are on the crystal's structure and ground state.", "r²SCAN+U can choose the wrong magnetic order, or give one to a crystal that really has none.", "A U can give moments to a compound with one d electron that really has none, as it does the metal SrVO₃, and VO₂, whose ions really pair.", "With a U, an order of the d orbitals can distort a crystal far more than it really does."], "caution": "Some of these results are doubtful; see the notes after them.", "values": {"conductivity_W_per_m_K": null}, "structure": {"cell": {"a": 5.544, "b": 5.61, "c": 7.212, "alpha": 89.59, "beta": 89.69, "gamma": 60.72}, "sites": [["Ba", "1a", 0, 0, 0], ["Ta", "1a", 0.9936, 0.9808, 0.4941], ["V", "1a", 0.3281, 0.3193, 0.2486], ["V", "1a", 0.6627, 0.6399, 0.7483], ["O", "1a", 0.1577, 0.1375, 0.3424], ["O", "1a", 0.1598, 0.6586, 0.3387], ["O", "1a", 0.3214, 0.8174, 0.6763], ["O", "1a", 0.3298, 0.278, 0.0215], ["O", "1a", 0.6605, 0.6214, 0.9756], ["O", "1a", 0.6774, 0.123, 0.3401], ["O", "1a", 0.8305, 0.303, 0.6701], ["O", "1a", 0.8384, 0.8119, 0.6832]], "relaxed_in": "r²SCAN+U (U = 1 eV on V)", "starting_structure": "a calculated one from the Alexandria database"}, "ground_state": {"method": "r²SCAN+U", "program": "our DFT code", "energy_above_hull_meV_per_atom": 70, "magnetic_order": "antiferromagnetic", "kind_of_order_is_decided_in_this_method": false}, "notes_on_the_results": {"notes": ["No conductivity was calculated, since the Boltzmann equation needs every phonon to be real.", "There are imaginary modes at 4 of the 8 wavevectors that were calculated. The lowest calculated mode is 42i cm⁻¹ at q = (0, 0, 1/2). It has 53% of its kinetic energy on Ba and 39% on O. O moves furthest. So the crystal would distort at 0 K, unless zero-point motion prevents it. Heat can make such a structure stable, which harmonic phonons can't show.", "Its d or f orbitals are ordered, and how its modes split depends on which of their states the search found.", "The remaining notes are on the crystal's structure and ground state.", "The crystal's relaxation began in space group P-3m1 with 12 atoms in the primitive cell, and didn't keep that symmetry.", "Against the structure on which the magnetic orders were first compared, the lowest one's relaxation strains the crystal by up to 1.3% and shifts atoms by up to 0.20 Å."]}, "run_times": {"this_property": ["Our DFT code, r²SCAN+U single point, 325 runs (spin-polarised): from 34 s (24 atoms, 192 k-points) to 5.5 min (48 atoms, 96 k-points) on 16 vCPUs, summing to 12 h.", "Our DFT code, PBEsol+U single point, 4 runs (24 atoms, spin-polarised): from 27 s (18 k-points, light settings) to 48 s (24 k-points) on 4 vCPUs (Intel Xeon), summing to 2.4 min.", "Our DFT code, PBEsol+U single point (24 atoms, 128 k-points, spin-polarised): 49 s on 16 vCPUs (Intel Xeon).", "Our DFT code, PBEsol+U search for the lowest filling of the orbitals, 2 runs (24 atoms, 8 k-points, spin-polarised, light settings): 22 to 39 s each on 4 vCPUs (Intel Xeon).", "Our DFT code, PBEsol+U relaxation, 2 runs (24 atoms, spin-polarised): 20 s (96 k-points, 2 steps) and 47 s (48 k-points, 15 steps) on 16 vCPUs (AMD EPYC).", "Our DFT code, PBEsol+U single point with band energies, 3 runs (24 atoms, 96 k-points, spin-polarised): from 54 s (bands at 15 k-points) to 2.4 min (bands at 45 k-points) on 16 vCPUs, summing to 5.2 min.", "Our DFT code, PBEsol+U DFPT permittivity and Born charges with their ground state (24 atoms, 96 k-points, further k-points of its own for the field's response, spin-polarised): 3.6 min on 16 vCPUs (Intel Xeon).", "phonopy, phonon spectrum and thermal properties from given force constants (12 atoms): 5 s on 4 vCPUs (AMD EPYC).", "phonopy, phonon density of states from given force constants (12 atoms): 3 s on 4 vCPUs (AMD EPYC).", "Together these used 200 vCPU-hours."]}}